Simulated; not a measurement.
{"formula": "Sr3BiRhO6", "space_group": "R-3c", "property": "band gap under pressure", "method": {"name": "r²SCAN, from cells of slightly less and more volume with the shape and atoms relaxed, at 0 K", "program": "dft", "known_error": "In our tests of r²SCAN on nine mostly stiff crystals without moments, the gap's dE/d ln V was on average 1.0 eV from the measured one and its dE/dP 7 meV per GPa, though a soft crystal's error per GPa can be many times that."}, "notes": ["The slopes leave out spin–orbit coupling, which can change them.", "The remaining notes are on the crystal's structure and ground state.", "With spin–orbit coupling a gap in r²SCAN is usually too narrow, so it needn't be nearer the real one than the gap without."], "values": {"gap_slope_with_pressure_meV_per_GPa": 11.6, "gap_slope_with_log_volume_eV": -1.3, "least_direct_gap_slope_with_log_volume_eV": -1.48, "hydrostatic_bulk_modulus_GPa": 112}, "structure": {"cell": {"a": 9.733, "c": 11.765}, "sites": [["Sr", "18e", 0.3684, 0, 0.25], ["Bi", "6a", 0, 0, 0.25], ["Rh", "6b", 0, 0, 0], ["O", "36f", 0.0241, 0.1824, 0.3946]], "relaxed_in": "r²SCAN", "starting_structure": "a guess, made by putting other elements into another crystal's structure, and relaxing or resizing it with learned potentials"}, "ground_state": {"method": "r²SCAN", "program": "dft", "energy_above_hull_meV_per_atom": 0, "band_gap_eV": 2.06, "band_gap_with_spin_orbit_eV": 1.73, "magnetic_order": "none"}, "notes_on_the_results": {"notes": ["With 2% less and more volume (steps of 0.02 in ln V), and the shape and atoms relaxed, the pressure changes by +2.35 and −2.14 GPa, which is a bulk modulus of 112 GPa. Each 1% of volume changes a by 0.39% and c by 0.22%.", "The r²SCAN gap changes by +25 meV when squeezed and by −27 meV when stretched, so dE/d ln V is −1.30 eV and dE/dP is 11.6 meV per GPa.", "The least direct gap changes by +29 meV when squeezed and by −30 meV when stretched, so its dE/d ln V is −1.48 eV and its dE/dP is 13.2 meV per GPa.", "The remaining notes are on the crystal's structure and ground state.", "Without spin–orbit coupling, a wide gap in r²SCAN of an oxide of Bi is typically within about 10% of the measured edge of absorption."]}, "run_times": {"this_property": ["r²SCAN relaxation in a fixed cell, 5 runs (22 atoms, 128 k-points): from 9 s (1 step) to 21 s (4 steps) on 16 vCPUs (AMD EPYC), summing to 76 s.", "r²SCAN single point with band energies, 3 runs (22 atoms, 32 k-points, bands at 29 k-points): 10 s each on 16 vCPUs (AMD EPYC), summing to 30 s.", "Together these used 28 vCPU-minutes."]}}